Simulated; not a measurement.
{"formula": "CaTe", "space_group": "P6_3/mmc", "property": "relaxed structure and formation energy", "method": {"name": "r²SCAN+rVV10", "program": "dft"}, "notes": ["A learned potential took the relaxation's first steps, and DFT finished it. No distortion of lower symmetry was looked for, except any that an order of spins or orbitals brings, so the crystal may be unstable against one.", "The values with spin–orbit coupling rest on a further run, with no atom moved. All the others leave it out.", "The hull is built from a list of measured and predicted phases of these elements, in the same method. Most of those were relaxed by a learned potential and then loosely by DFT, which in a few left the potential's cell as it was.", "The formation energy is relative to fcc Ca and trigonal Te.", "The relaxed crystal is itself among the listed phases, one from the Materials Project.", "The gap in r²SCAN+rVV10 is typically 20 to 30% too narrow, by our tests.", "With spin–orbit coupling a gap in r²SCAN+rVV10 is usually too narrow, so it needn't be nearer the real one than the gap without."], "values": {"formation_energy_eV_per_atom": -1.884, "energy_above_hull_meV_per_atom": 42, "cohesive_energy_eV_per_atom": 4.24, "band_gap_eV": 2.0, "gap_is_direct": false, "least_direct_gap_eV": 2.32, "density_g_per_cm3": 4.31, "volume_Å3_per_atom": 32.3, "magnetic_order": "none", "formation_energy_with_spin_orbit_eV_per_atom": -1.875, "band_gap_with_spin_orbit_eV": 1.72, "least_direct_gap_with_spin_orbit_eV": 2.04, "dimensions_of_bonding": 3, "is_polar": false, "nearest_neighbours_Å": {"Ca–Te": 3.19}, "neighbours": {"Ca": "6 Te at 3.19 Å [CaTe₆ octahedron]", "Te": "6 Ca at 3.19 Å"}, "shortest_distances_of_other_pairs_Å": {"Ca–Ca": 3.8}, "lowest_mixture_of_other_formulas": [{"formula": "CaTe2", "space_group": "I4/mcm", "share_of_atoms": 0.75, "formation_energy_eV_per_atom": -1.239, "structure_is_by_analogy": true}, {"formula": "Ca", "share_of_atoms": 0.25}], "energy_above_that_mixture_meV_per_atom": -955}, "measured": ["Measured on CaTe (Fm-3m): cohesive energy 662 kJ/mol (heats of formation).", "Measured on CaTe (Fm-3m): cohesive energy 662 kJ/mol, or 3.43 eV per atom (heats of formation).", "Measured on CaTe (B1, Fm-3m): density 4.33 g/cm³.", "Measured on CaTe (NaCl type, Fm-3m): formation enthalpy -65 kcal/mol (298 K).", "Measured on CaTe (Fm-3m): formation enthalpy -272.1 kJ/mol, or -1.41 eV/atom.", "Measured on CaTe (B1, Fm-3m): formation enthalpy -263.6 kJ/mol (298.15 K).", "Measured on CaTe (Fm-3m): optical gap 4.1 eV.", "Measured on CaTe (Fm-3m): volume 31.93 Å³/atom (diffraction)."], "structure": {"cell": {"a": 4.43, "c": 7.601}, "sites": [["Ca", "2a", 0, 0, 0], ["Te", "2c", "1/3", "2/3", 0.25]], "relaxed_in": "r²SCAN+rVV10", "before_relaxation": {"source": "a calculated one from the Alexandria database", "space_group": "P6_3/mmc", "cell": {"a": 4.466, "c": 7.661}, "sites": [["Ca", "2a", 0, 0, 0], ["Te", "2c", "1/3", "2/3", 0.25]]}}, "notes_on_the_results": {"notes": ["Through its 6 Te, Ca shares faces with 2 Ca, edges with 6 Ca, and corners with 12 Ca (Ca–Te–Ca 133°).", "The crystal lies 42 meV per atom above another structure of this formula, a measured one (COD 9008608) in space group Fm-3m. That structure has a formation energy of −1.927 eV per atom and 31.9 Å³ per atom, and is listed with 2 atoms in its primitive cell. On its own mesh of k-points, that structure's gap is 1.9 eV in r²SCAN+rVV10.", "No moments survive from a start with parallel spins.", "The band gap is indirect, from Γ to M. The least direct gap lies at Γ."], "on_the_method": {"known_error": "On compounds with a large volume per atom in our tests, it missed measured formation enthalpies by 0.06 eV per atom and volumes by 1.7% on average. Its competing phases and elements may have used any of our builds. Put on one zero, their energies agreed within 0.13 meV per atom in nine of ten, but about one magnetic run in fifty ended in another state."}}, "run_times": {"relaxation_and_ground_state": ["The learned potential PET-MAD, first guess at the structure, which DFT may not use (4 atoms): 9 s on 4 vCPUs (AMD EPYC).", "r²SCAN+rVV10 single point, 3 runs (4 atoms): from 4 s (75 k-points) to 6 s (405 k-points) on 4 vCPUs (AMD EPYC), summing to 15 s.", "r²SCAN+rVV10 relaxation (4 atoms, 75 k-points, 5 steps): 7 s on 4 vCPUs (AMD EPYC).", "r²SCAN+rVV10 single point with band energies, 2 runs (4 atoms, 75 k-points): 4 s (bands at 8 k-points) and 7 s (bands at 65 k-points) on 4 vCPUs (AMD EPYC).", "r²SCAN+rVV10+SOC single point with band energies (4 atoms, 75 k-points, bands at 9 k-points): 7 s on 4 vCPUs (AMD EPYC).", "r²SCAN+rVV10+SOC single point with band energies (4 atoms, 75 k-points, with a search for the band edges over many further k-points): 5 s on 16 vCPUs (AMD EPYC).", "Together these used 4.6 vCPU-minutes."]}}